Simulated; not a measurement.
{"formula": "RhF3", "space_group": "R-3c", "property": "phonon spectrum", "method": {"name": "harmonic phonons by finite displacements in r²SCAN", "program": "The DFT code for the forces and phonopy 4.13 for the interpolation, with our own scripts for the force constants and sums", "known_error": "In our tests of r²SCAN on insulators without moments, the highest optical frequency at Γ, without any longitudinal shift, was typically 1.3% from the measured one (91 crystals) and the entropy at 298 K 1.2% (62), with nine in ten within about 6 and 4%, but one soft polar mode was 30% too low."}, "notes": ["The force constants are from frozen waves at 4 distinct wavevectors, on a superlattice that is at least 9 Å across.", "The LO–TO splitting is from Born charges and ε∞ found by perturbation theory with r²SCAN.", "The optical frequencies at Γ are without the shift of the longitudinal modes.", "On a superlattice under 10 Å across the displacements may be off by 5% or more, since it has few of the long waves on which they rest.", "The sums over the modes are given whether or not the crystal survives to each temperature, and leave out anharmonicity and thermal expansion.", "An instability between the calculated wavevectors could be missed, as could a weak one to a uniform strain.", "The Debye temperature is that of a Debye spectrum with the same mean frequency, and can lie far from the usual one, which rests on the sound waves.", "The dispersion's lines are in the reciprocal axes of the conventional cell, and run from Γ up to the wave that doubles the primitive cell. A point with * is interpolated, which is least sure for the lowest branches, and can make a real mode imaginary. At ζ = 0 the longitudinal modes have their shift for that direction. On a superlattice under 10 Å across, a low mode with * can be off by half or more, as one was in our test of HfVGe.", "Wavevectors q are in the reciprocal axes of the conventional cell.", "The remaining notes are on the crystal's structure and ground state.", "In our tests on compounds of Rh, Ir, Pd, Pt or Au with oxygen or a halogen, the gap in r²SCAN was typically 30 to 50% narrower than HSE06's, which may itself be too wide."], "values": {"has_imaginary_modes": false, "highest_frequency_cm-1": 610, "optical_frequencies_at_gamma_cm-1": [180, 180, 218, 218, 234, 246, 253, 253, 273, 329, 357, 357, 450, 463, 463, 543, 551, 553, 553, 566, 566], "highest_longitudinal_frequency_at_gamma_cm-1": 610, "frequencies_at_zone_boundary_cm-1": {"q = (0, 1/2, 1)": [99, 101, 122, 139, 148, 188, 191, 211, 224, 253, 272, 301, 322, 337, 369, 444, 480, 499, 542, 546, 552, 560, 563, 567], "q = (1/2, 0, 1/2)": [128, 128, 138, 138, 156, 156, 194, 194, 234, 234, 264, 264, 388, 388, 410, 410, 435, 435, 560, 560, 563, 563, 574, 574], "q = (0, 0, 3/2)": [129, 129, 129, 129, 170, 170, 224, 224, 224, 224, 239, 239, 400, 400, 420, 420, 420, 420, 562, 562, 562, 562, 575, 575]}, "dispersion_cm-1": {"(ζ, 0, 0)": {"ζ = 0": [0, 0, 0, 180, 180, 218, 219, 234, 246, 253, 253, 273, 329, 357, 357, 450, 463, 464, 543, 551, 553, 566, 566, 610], "ζ = 3/8*": [82, 85, 127, 160, 166, 191, 199, 205, 215, 258, 261, 265, 345, 384, 410, 419, 432, 466, 551, 553, 560, 565, 568, 590], "ζ = 3/4*": [78, 119, 146, 153, 163, 176, 196, 214, 218, 238, 258, 271, 343, 397, 397, 424, 434, 472, 548, 559, 562, 563, 565, 582], "ζ = 9/8*": [84, 88, 132, 157, 165, 198, 213, 219, 221, 233, 241, 267, 358, 375, 408, 421, 442, 461, 552, 556, 559, 565, 567, 588], "ζ = 3/2": [99, 101, 122, 139, 148, 188, 191, 211, 224, 253, 272, 301, 322, 337, 369, 444, 480, 499, 542, 546, 552, 560, 563, 567]}, "(ζ, ζ, 0)": {"ζ = 0": [0, 0, 0, 180, 180, 218, 219, 234, 246, 253, 253, 273, 329, 357, 357, 450, 463, 464, 543, 551, 553, 566, 566, 610], "ζ = 1/6*": [42, 89, 94, 162, 178, 202, 211, 213, 220, 253, 261, 264, 335, 383, 396, 428, 437, 468, 548, 551, 558, 566, 567, 598], "ζ = 1/4*": [67, 126, 133, 153, 167, 170, 195, 204, 214, 259, 262, 271, 334, 404, 406, 408, 433, 472, 547, 555, 560, 563, 567, 586], "ζ = 1/3*": [92, 128, 137, 141, 161, 164, 194, 206, 209, 257, 266, 282, 337, 372, 384, 426, 466, 478, 546, 552, 558, 562, 568, 574], "ζ = 1/2": [99, 101, 122, 139, 148, 188, 191, 211, 224, 253, 272, 301, 322, 337, 369, 444, 480, 499, 542, 546, 552, 560, 563, 567]}, "(0, 0, ζ)": {"ζ = 0": [0, 0, 0, 180, 180, 218, 218, 235, 246, 253, 253, 273, 329, 357, 357, 450, 463, 463, 551, 553, 553, 566, 566, 607], "ζ = 3/8*": [34, 34, 44, 179, 179, 219, 219, 233, 242, 247, 247, 269, 336, 364, 364, 446, 461, 461, 553, 553, 553, 566, 566, 604], "ζ = 3/4*": [67, 67, 88, 172, 172, 220, 220, 228, 231, 236, 236, 260, 354, 379, 379, 436, 453, 453, 554, 554, 557, 567, 567, 597], "ζ = 9/8*": [99, 99, 131, 155, 155, 204, 221, 221, 228, 228, 232, 248, 377, 399, 399, 420, 439, 439, 557, 557, 565, 566, 566, 586], "ζ = 3/2": [129, 129, 129, 129, 170, 170, 224, 224, 224, 224, 239, 239, 400, 400, 420, 420, 420, 420, 562, 562, 562, 562, 575, 575]}}, "density_of_states": {"bin_width_cm-1": 40, "percent_of_modes": [0, 2, 6, 9, 12, 10, 10, 1, 5, 6, 6, 7, 1, 12, 13, 0]}, "mean_frequency_cm-1": 336, "mean_frequency_by_element_cm-1": {"Rh": 257, "F": 362}, "debye_temperature_of_the_mean_frequency_K": 644, "widest_gap_cm-1": 43, "branch_groups": [{"branches": 12, "range_cm-1": [0, 301], "kinetic_energy_percent": {"F": 64, "Rh": 36}}, {"branches": 6, "range_cm-1": [322, 499], "kinetic_energy_percent": {"F": 84, "Rh": 16}}, {"branches": 6, "range_cm-1": [542, 610], "kinetic_energy_percent": {"F": 88, "Rh": 12}}], "zero_point_energy_meV_per_atom": 62.4, "vibrational_free_energy_meV_per_atom": {"50 K": 62, "100 K": 61, "200 K": 52, "298 K": 35, "600 K": -52, "1000 K": -225}, "vibrational_entropy_J_per_K_mol_atoms": {"50 K": 1.1, "100 K": 4.5, "200 K": 12.7, "298 K": 19.8, "600 K": 35.0, "1000 K": 47.3}, "isochoric_heat_capacity_J_per_K_mol_atoms": {"50 K": 2.6, "100 K": 8.0, "200 K": 15.7, "298 K": 19.6, "600 K": 23.4, "1000 K": 24.4}, "isochoric_specific_heat_at_298_K_J_per_g_K": 0.491, "mean_on_site_force_constant_N_per_m": {"Rh": 551, "F": 176}, "rms_displacement_along_one_axis_at_298_K_Å": {"Rh": 0.064, "F": 0.093}, "rms_displacement_along_one_axis_at_0_K_Å": {"Rh": 0.031, "F": 0.057}, "rms_displacement_by_axis_at_298_K_Å": {"Rh": {"c": 0.062, "perpendicular to c": 0.066}, "F": {"c": 0.1, "perpendicular to c": 0.09}}}, "structure": {"cell": {"a": 4.884, "c": 13.603}, "sites": [["Rh", "6b", 0, 0, 0], ["F", "18e", 0.3344, 0, 0.25]], "relaxed_in": "r²SCAN", "starting_structure": "a measured one from the Crystallography Open Database"}, "ground_state": {"method": "r²SCAN", "program": "dft", "energy_above_hull_meV_per_atom": 0, "magnetic_order": "none"}, "notes_on_the_results": {"notes": ["The zone's boundary is listed only where a wave doubles the cell. The softest mode there has 70% of its kinetic energy on Rh and 30% on F, and moves the atoms mostly perpendicular to c."]}, "run_times": {"this_property": ["r²SCAN single point, 7 runs (8 atoms, 400 k-points): 6 to 37 s each on 4 vCPUs (AMD EPYC), summing to 2.5 min.", "r²SCAN single point, 17 runs (16 atoms, 200 k-points): 13 to 23 s each on 16 vCPUs (AMD EPYC), summing to 5.2 min.", "r²SCAN DFPT permittivity and Born charges with their ground state (8 atoms, 196 k-points, further k-points of its own for the field's response): 9 s on 16 vCPUs (AMD EPYC).", "phonopy, phonon spectrum and thermal properties from given force constants (8 atoms): 3 s on 4 vCPUs (AMD EPYC).", "phonopy, phonon density of states from given force constants (8 atoms): 3 s on 4 vCPUs (AMD EPYC).", "phonopy, phonon dispersion from given force constants (8 atoms): 2 s on 4 vCPUs (AMD EPYC).", "Together these used 96 vCPU-minutes."]}}